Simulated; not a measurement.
{"material": "amorphous Tb₀.₇Zr₀.₃O₁.₆₅ on GaAs", "family": "amorphous insulators on silicon, germanium and other cubic channels", "design": {"channel": "GaAs", "host": "Tb", "guest": "Zr", "share": 0.3, "nitrogen": 0}, "what": "one cell of amorphous Tb₀.₇Zr₀.₃O₁.₆₅", "formula": "Tb26Zr11O61", "method": "Quenched from the melt with the learned potential PET-MAD, which also gave the vibrations, and relaxed with its cell in r²SCAN (our DFT code). The gap with vibrations is from one snapshot, so its difference from the gap at rest is noisy. A gap is at Γ. It passes over one filled level for every 20 anions, and up to as many empty ones that are spread over fewer than ten atoms. The optical permittivity is from r²SCAN in VASP.", "check_against_measurements": {"summary": "This method failed its check, against internal photoemission from one group on 12 channels and photoemission from seven groups on silicon. Between channels, a change in the insulator's conduction edge over the channel's valence edge was 0.68 eV off (root mean square), where 0.5 was allowed and predicting no change gives 0.70. A change of insulator was 0.69 eV off for electrons, against 0.64, and 0.87 for holes, against 0.92. Without silica, both were about twice as far off as predicting no change. Against internal photoemission, the conduction edges of insulators other than silica lay 0.5 eV too low on silicon, on average, and 0.5 eV too high on germanium. Barriers for holes were 0.7 eV too high on average, and Al₂O₃'s and HfO₂'s on silicon 0.9 to 2.3 eV too high. Nine of the alloy channels weren't compared, SiGe among them. The channel's gap, which the barrier for electrons subtracts, is unchecked, as are the density, the permittivity and the bonds.", "properties": {}}, "known_limit": "Where our DFT code holds a lanthanide's 4f shell in the core, it uses pslibrary's PAW files with an added f projector. That projector was set by agreement with VASP, so a repeat in VASP isn't wholly independent.", "caveats": ["The learned potential treated Tb as Y. DFT has Tb with its 4f shell in the core, so the edges leave out any 4f levels.", "By our own rule, a cell is partly crystallised if its cations' strongest Bragg peak is over half a perfect crystal's. Glassy ones have 0.15 to 0.4 of it, and some lie between.", "The hybrid's gaps of these glasses can miss those of real films by about 2 eV either way. Silica's is 9.9 eV against a measured 8.9 (Afanas'ev and Stesmans, 2000)."], "quench_ps": 13.8, "partly_crystallised": false, "density_g_cm3": 6.85, "optical_permittivity_zz": 3.844, "gap_ev": {"r2scan": 3.956, "hse06": 4.97, "dielectric_dependent_pbe0": 5.802, "dielectric_dependent_pbe0_with_vibrations": 5.349}, "cations": {"Tb": {"anions_around": 6.231, "median_bond_angstrom": 2.291}, "Zr": {"anions_around": 6.0, "median_bond_angstrom": 2.103}}, "largest_force_left_ev_angstrom": 0.037, "structure_from_learned_potential": {"lattice_angstrom": [[11.399, 0.0, 0.0], [0.0, 11.399, 0.0], [0.0, 0.0, 11.399]], "sites_fractional": [["O", 0.0227, 0.726, 0.5924], ["Zr", 0.1532, 0.3704, 0.5052], ["O", 0.5036, 0.0961, 0.5075], ["O", 0.1353, 0.1543, 0.9095], ["Tb", 0.5211, 0.6997, 0.8822], ["Zr", 0.1387, 0.8351, 0.5093], ["O", 0.614, 0.7892, 0.5638], ["Tb", 0.1522, 0.1051, 0.3386], ["O", 0.0266, 0.9756, 0.4314], ["O", 0.2984, 0.4265, 0.4038], ["Tb", 0.5096, 0.9529, 0.0282], ["O", 0.6393, 0.369, 0.8391], ["O", 0.2695, 0.7213, 0.5009], ["O", 0.7261, 0.0339, 0.4712], ["O", 0.4974, 0.1464, 0.9633], ["Tb", 0.2311, 0.6173, 0.3402], ["Tb", 0.8254, 0.8763, 0.9008], ["Tb", 0.9676, 0.1582, 0.0239], ["O", 0.4885, 0.8442, 0.3828], ["Tb", 0.1391, 0.1212, 0.6976], ["O", 0.6552, 0.6121, 0.7774], ["O", 0.8978, 0.2828, 0.1579], ["Zr", 0.893, 0.2708, 0.7148], ["Tb", 0.6624, 0.4516, 0.6589], ["O", 0.5073, 0.7658, 0.0627], ["O", 0.8288, 0.8007, 0.4776], ["O", 0.3517, 0.291, 0.061], ["O", 0.4335, 0.6217, 0.3651], ["O", 0.1136, 0.2914, 0.326], ["Zr", 0.323, 0.8742, 0.7525], ["Zr", 0.772, 0.6595, 0.1538], ["O", 0.8165, 0.5533, 0.5782], ["Tb", 0.5007, 0.1981, 0.177], ["O", 0.7705, 0.9069, 0.7158], ["O", 0.3876, 0.6996, 0.7231], ["O", 0.6283, 0.2811, 0.3269], ["O", 0.0772, 0.742, 0.3571], ["O", 0.1598, 0.4957, 0.1652], ["O", 0.5282, 0.0183, 0.2248], ["Zr", 0.4513, 0.7196, 0.5279], ["Tb", 0.0042, 0.8732, 0.2422], ["Tb", 0.1496, 0.9392, 0.0056], ["Tb", 0.9953, 0.433, 0.2316], ["O", 0.325, 0.0756, 0.7707], ["O", 0.8915, 0.4365, 0.781], ["O", 0.2536, 0.9504, 0.393], ["Zr", 0.4185, 0.0004, 0.3792], ["O", 0.6902, 0.0108, 0.9582], ["Tb", 0.8808, 0.9723, 0.5619], ["Tb", 0.9203, 0.6318, 0.4365], ["O", 0.5166, 0.5526, 0.5712], ["O", 0.078, 0.0461, 0.173], ["O", 0.0485, 0.3032, 0.6415], ["O", 0.1658, 0.9284, 0.6648], ["O", 0.1904, 0.4941, 0.6214], ["O", 0.4642, 0.4368, 0.2092], ["O", 0.2451, 0.2112, 0.5554], ["Tb", 0.5018, 0.4017, 0.9758], ["Tb", 0.2026, 0.6463, 0.0223], ["O", 0.0914, 0.7855, 0.0995], ["O", 0.8307, 0.531, 0.2939], ["O", 0.5997, 0.1399, 0.7294], ["Tb", 0.4859, 0.4445, 0.411], ["O", 0.6358, 0.6825, 0.267], ["O", 0.6409, 0.2758, 0.0621], ["Zr", 0.6538, 0.1991, 0.4819], ["O", 0.7725, 0.2839, 0.5869], ["Tb", 0.7915, 0.5466, 0.9052], ["Zr", 0.4848, 0.6307, 0.1819], ["O", 0.4, 0.561, 0.9423], ["O", 0.8723, 0.5221, 0.0784], ["O", 0.8432, 0.2082, 0.88], ["O", 0.3154, 0.671, 0.1757], ["O", 0.4091, 0.897, 0.5973], ["Zr", 0.6629, 0.1772, 0.8934], ["O", 0.893, 0.6893, 0.8116], ["Tb", 0.419, 0.2106, 0.6569], ["O", 0.9503, 0.0993, 0.6846], ["Tb", 0.5839, 0.9575, 0.663], ["O", 0.5422, 0.3231, 0.5564], ["O", 0.3707, 0.3252, 0.8111], ["O", 0.7461, 0.7295, 0.9941], ["O", 0.1547, 0.5613, 0.8552], ["O", 0.828, 0.811, 0.2289], ["Tb", 0.7717, 0.7198, 0.6558], ["Tb", 0.3118, 0.5179, 0.764], ["Zr", 0.3171, 0.1711, 0.9321], ["Tb", 0.0233, 0.5726, 0.7196], ["O", 0.6319, 0.5349, 0.0728], ["Tb", 0.7353, 0.383, 0.1792], ["O", 0.3428, 0.1668, 0.2932], ["O", 0.0609, 0.4996, 0.4113], ["O", 0.2471, 0.81, 0.9017], ["O", 0.4938, 0.8896, 0.8323], ["Tb", 0.2744, 0.3531, 0.2235], ["O", 0.9627, 0.9764, 0.9721], ["Tb", 0.6802, 0.8463, 0.3675], ["O", 0.3218, 0.0253, 0.0318]]}, "structure_after_r2scan": {"lattice_angstrom": [[11.732, 0.132, -0.161], [0.132, 11.451, 0.269], [-0.161, 0.269, 11.038]], "sites_fractional": [["O", 0.0154, 0.7281, 0.5896], ["Zr", 0.1495, 0.3714, 0.4987], ["O", 0.4991, 0.0973, 0.5093], ["O", 0.138, 0.1506, 0.909], ["Tb", 0.5378, 0.6992, 0.8813], ["Zr", 0.1301, 0.8334, 0.504], ["O", 0.6073, 0.7831, 0.5657], ["Tb", 0.1503, 0.1086, 0.3458], ["O", 0.0195, 0.9777, 0.4248], ["O", 0.2979, 0.4251, 0.4025], ["Tb", 0.5119, 0.9533, 0.0262], ["O", 0.6382, 0.3585, 0.8387], ["O", 0.2635, 0.7212, 0.5066], ["O", 0.7188, 0.035, 0.4843], ["O", 0.4967, 0.145, 0.9405], ["Tb", 0.2228, 0.6222, 0.3394], ["Tb", 0.8254, 0.8752, 0.9132], ["Tb", 0.9721, 0.1636, 0.0238], ["O", 0.4755, 0.8344, 0.3738], ["Tb", 0.1367, 0.118, 0.6952], ["O", 0.6668, 0.6025, 0.7783], ["O", 0.8999, 0.2983, 0.1452], ["Zr", 0.8959, 0.268, 0.712], ["Tb", 0.6576, 0.452, 0.6609], ["O", 0.5098, 0.7645, 0.064], ["O", 0.8178, 0.8036, 0.4731], ["O", 0.3678, 0.2863, 0.0662], ["O", 0.4219, 0.6231, 0.3712], ["O", 0.1177, 0.2995, 0.3159], ["Zr", 0.3254, 0.8787, 0.7492], ["Zr", 0.764, 0.653, 0.1515], ["O", 0.8243, 0.5519, 0.5785], ["Tb", 0.5046, 0.1834, 0.1974], ["O", 0.7721, 0.9012, 0.7201], ["O", 0.3921, 0.7099, 0.7235], ["O", 0.6183, 0.2771, 0.3397], ["O", 0.0694, 0.7492, 0.3497], ["O", 0.1668, 0.5046, 0.1587], ["O", 0.5452, 0.004, 0.2341], ["Zr", 0.445, 0.7202, 0.5304], ["Tb", 0.9898, 0.8864, 0.2219], ["Tb", 0.1615, 0.9554, 0.0104], ["Tb", 0.9968, 0.4479, 0.2162], ["O", 0.321, 0.0728, 0.7726], ["O", 0.9139, 0.4208, 0.7976], ["O", 0.2455, 0.9454, 0.3942], ["Zr", 0.4061, 0.9894, 0.3966], ["O", 0.6878, 0.0038, 0.9589], ["Tb", 0.8791, 0.9675, 0.5615], ["Tb", 0.9132, 0.6392, 0.4259], ["O", 0.4967, 0.5479, 0.5871], ["O", 0.0857, 0.0598, 0.1722], ["O", 0.0418, 0.2978, 0.624], ["O", 0.1689, 0.9286, 0.6582], ["O", 0.1893, 0.4864, 0.6192], ["O", 0.4631, 0.4524, 0.204], ["O", 0.2391, 0.207, 0.5498], ["Tb", 0.5129, 0.3988, 0.9846], ["Tb", 0.1947, 0.6593, 0.0172], ["O", 0.0968, 0.7984, 0.0977], ["O", 0.8267, 0.5185, 0.2877], ["O", 0.6124, 0.1388, 0.7141], ["Tb", 0.4794, 0.4449, 0.4143], ["O", 0.6314, 0.6734, 0.2733], ["O", 0.6398, 0.2558, 0.0741], ["Zr", 0.6473, 0.1954, 0.5081], ["O", 0.7687, 0.293, 0.5901], ["Tb", 0.8094, 0.5374, 0.911], ["Zr", 0.4721, 0.6395, 0.1898], ["O", 0.4195, 0.5615, 0.9381], ["O", 0.9072, 0.5745, 0.0775], ["O", 0.8385, 0.1968, 0.8765], ["O", 0.3101, 0.6856, 0.1735], ["O", 0.4083, 0.9067, 0.5825], ["Zr", 0.6636, 0.1744, 0.8913], ["O", 0.9002, 0.6792, 0.8153], ["Tb", 0.41, 0.208, 0.6531], ["O", 0.9503, 0.096, 0.6855], ["Tb", 0.5883, 0.9542, 0.6609], ["O", 0.5357, 0.3241, 0.5668], ["O", 0.3639, 0.3243, 0.8064], ["O", 0.7269, 0.7269, 0.9815], ["O", 0.1687, 0.5712, 0.8464], ["O", 0.8206, 0.8026, 0.2221], ["Tb", 0.7753, 0.7159, 0.6573], ["Tb", 0.3221, 0.524, 0.7553], ["Zr", 0.3239, 0.1775, 0.932], ["Tb", 0.0279, 0.5655, 0.7175], ["O", 0.6656, 0.5094, 0.0697], ["Tb", 0.7333, 0.3648, 0.199], ["O", 0.3429, 0.1564, 0.3014], ["O", 0.0588, 0.5079, 0.4023], ["O", 0.251, 0.8256, 0.9027], ["O", 0.4952, 0.8908, 0.828], ["Tb", 0.2764, 0.3557, 0.2191], ["O", 0.9526, 0.9757, 0.0095], ["Tb", 0.6644, 0.8473, 0.355], ["O", 0.3317, 0.0315, 0.0443]]}, "run_times": ["r²SCAN and HSE06 on the channel's crystal in our DFT code (8 atoms): 46 s on 16 vCPUs (Intel Xeon).", "melt, quench and vibrations of the glass with PET-MAD, 6 runs (98 atoms): 1,712 to 2,643 s each on 4 vCPUs (AMD EPYC).", "r²SCAN relaxation of the glass in our DFT code, 6 runs (98 atoms): 150 to 511 s each on 16 vCPUs (AMD EPYC, Intel Xeon).", "levels of the glass in our DFT code, once with HSE06 and twice with dielectric-dependent PBE0, 6 runs (98 atoms): 192 to 451 s each on 16 vCPUs (AMD EPYC, Intel Xeon).", "melt and quench of the insulator on the channel with PET-MAD, 10 runs (222 atoms): 500 to 1,130 s each on 16 vCPUs (AMD EPYC, Intel Xeon).", "r²SCAN relaxation of the stack in our DFT code, 10 runs (222 atoms): 287 to 617 s each on 16 vCPUs (AMD EPYC, Intel Xeon)."]}